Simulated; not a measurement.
{"material": "A free film of polar orthorhombic (Pca2₁) ZrO2 with (111) faces, 5 layers of cations thick, at its crystal's own lattice, with 2 × (OH⁻ added on the polarisation's positive face and H⁺ added on its negative one) in the cell", "series": ["A free film of polar orthorhombic (Pca2₁) ZrO2 with (111) faces, 5 layers of cations thick, at its crystal's own lattice. What changes is what cancels the polarisation's bound charge.", "A free film of polar orthorhombic (Pca2₁) ZrO2 with (111) faces, 5 layers of cations thick, at its crystal's own lattice, with n × (OH⁻ added on the polarisation's positive face and H⁺ added on its negative one) in the cell. What changes is the number n.", "A free film of a compound in the phase polar orthorhombic (Pca2₁) with (111) faces, 5 layers of cations thick, at its crystal's own lattice, with 2 × (OH⁻ added on the polarisation's positive face and H⁺ added on its negative one) in the cell. What changes is the compound."], "method": "Plane-wave PAW DFT in VASP 6.6.1, with static nuclei and a 600 eV cutoff, on a neutral periodic film of Zr20O42H4 with 14 Å of vacuum and a dipole correction. It was cut from the crystal's r²SCAN+rVV10 structure (indexed on a cell of 5.273, 5.062 and 5.085 Å at 90.0°, 90.0° and 90.0°), with a face of 7.175 × 7.310 Å at 60.8°. Energies are on a 1×2 k-mesh that is shifted off Γ. Levels are on a 2×2 one with Γ, which can miss a band's edge, and so are HSE06's energies, as differences from r²SCAN+rVV10's. One-shot HSE06 is HSE06's energy and levels on r²SCAN+rVV10's orbitals, without self-consistency. There is no vibrational energy, substrate or electrode. The learned potential PET-MAD, with an electrostatic term of ours, relaxed 889 arrangements of a face on 1 cut of the crystal, with the inside held, and then 46 whole films. It also relaxed 3 starts made from the forms that like films take at another thickness or strain, in a smaller cell or in a like compound. With steps from PET-MAD, r²SCAN+rVV10 relaxed 9 structures, and this is the lowest. The others ended +0.00, +0.00, +0.08, +0.08, +0.08, +0.09, +0.13 and +0.13 eV from it. No larger cell was searched, and no other phase unless this film or a like one fell into it. Every atom was free, with no symmetry. The other functionals' values are single points on that structure and on its crystal's. By our own marks, a film keeps its phase if at most a twentieth of its middle layers' bonds break, as few are new, and as vectors they lie within 0.35 Å of the crystal's on average. A bond that moves by over 1.2 Å counts as broken. Though they pass these marks, we count 6 of its relaxed structures as having left the phase, since the symmetry, within 0.2 Å and apart from any hydrogen, forbids a polarisation along the crystal's. Though they pass these marks, we count 2 of its relaxed structures as having left the phase, since the middle's polar shift is within 0.1 Å of that in a lower one with such a symmetry.", "known_errors": ["We have no measured energy for this sort of ending.", "The crystals' ionisation energies in HSE06, one-shot or self-consistent, against 9 from photoemission on oxides and GaN: 7% off on average (our mark is 10%), and 3 are too large in size; the changes between them are 71% off (mark 50%), and 24 of 27 go the right way. This missed our marks.", "A search with twice the effort, from another seed, found a lower form, by over 0.02 J/m², in 3 of 34 films with an ending or moved ions that keep their phase. The largest gain was 0.09 J/m², or 8% of their mean surface energy.", "The records give the forms so found, but a film with no such start may have missed as much.", "With hydrogen on the faces, the levels depend on which of several nearly tied arrangements is lowest. In 33 of our first 94 watered films with several forms, those within 0.1 eV of each other differed by over 0.5 eV in the vacuum's step, and by up to 1.9 eV, or 30% of an ionisation energy.", "In PBEsol, Quantum ESPRESSO's energies for each area differ from VASP's by 1.1% on average, in 82 of our bare films.", "On average over the 319 of our bare ZrO2 films that had both, one-shot HSE06 differs from self-consistent HSE06 by 0.2% in the energy for each area, +0.05 eV (+0.6%) in the ionisation energy and +0.12 eV (+2.4%) in the gap."], "doubts": ["Some of these results are doubtful; see the notes after them."], "thickness_at_the_crystal's_density_nm": 1.48, "r²SCAN+rVV10_phase": "Of the 53 bonds that its middle has as cut, it has broken 2, and it has made 1 new. As vectors they lie 0.35 Å from the crystal's. The coordination there is 6.8. That passes our marks, but it has left its polar phase: within 0.2 Å, with all its cations alike and apart from any hydrogen, it has the symmetry P-1, which forbids a polarisation along the crystal's. Of the compound's crystals that we calculated, each turned and strained to fit, the nearest to its middle is monoclinic (P2₁/c), with the atoms a root-mean-square 0.27 Å off, and the next is polar orthorhombic (Pca2₁), at 0.37 Å. That is no close fit.", "energies": {"about": "The film's energy over that of its crystal and the gases, for the area of its two faces, so it's their mean. The cell takes up 2 H2O, as free molecules at 0 K.", "excess_energy_J_per_m2": {"r²SCAN+rVV10": 0.867, "r²SCAN": 0.717, "PBEsol": 0.685, "LDA": 0.764, "one-shot HSE06": 0.736, "spread_as_percent_of_the_main_value": 21}, "the_compound's_usual_phase": "monoclinic (P2₁/c)", "the_film's_energy_over_that_phase's_crystal_and_the_gases_meV_per_cation": {"r²SCAN+rVV10": 282.5, "r²SCAN": 254.9, "PBEsol": 248.0, "LDA": 258.2, "one-shot HSE06": 272.5}, "its_own_crystal's_part_of_that_meV_per_cation": {"r²SCAN+rVV10": 34.8, "r²SCAN": 50.0, "PBEsol": 52.3, "LDA": 40.1, "one-shot HSE06": 62.4}, "energy_of_the_change_from_the_bare_film_eV": {"for": "each pair of charges", "r²SCAN+rVV10": -2.06, "r²SCAN": -1.802, "PBEsol": -1.731, "LDA": -2.2, "one-shot HSE06": -1.455, "methods_agree_on_the_sign": "yes"}}, "r²SCAN+rVV10_stress": {"about": "The film's stress beyond its crystal's, as the mean of its two faces. It's positive where a face would shrink, and x is along the cell's first axis.", "excess_stress_N_per_m": {"xx": 3.55, "yy": 3.04, "xy": -0.9}}, "r²SCAN+rVV10_polarisation": {"the_crystal's_bound_charge_by_formal_charges": "0.91 e on each face of the cell (32 μC/cm²), positive on the bottom", "opposite_charge_of_the_moved_ions_e": 2}, "levels_eV": {"the_top's_vacuum_over_the_bottom's": {"r²SCAN+rVV10": -0.02, "r²SCAN": -0.02, "PBEsol": -0.02, "LDA": -0.02}, "about_the_edges": "Against the vacuum beside each face. The film's own edges are its last filled and first empty levels, wherever in the film they lie.", "the_film's_own_edges": {"r²SCAN+rVV10": {"top": {"ionisation_energy": 5.78, "electron_affinity": 1.55}, "bottom": {"ionisation_energy": 5.8, "electron_affinity": 1.56}, "gap": 4.23}, "one-shot HSE06": {"top": {"ionisation_energy": 6.48, "electron_affinity": 1.09}, "bottom": {"ionisation_energy": 6.5, "electron_affinity": 1.1}, "gap": 5.4}}}, "r²SCAN+rVV10_structure": {"about": "Coordinations are Hoppe's effective ones, with their weighted bond lengths. An anion's charge is Bader's, with its hydrogens'. A face's anions are those down to 1.2 Å under its outer layer of cations.", "space_group_within_0.05_A": "P-1", "its_cut_leaves_two_like_faces": false, "the_crystal": {"coordination": 6.8, "bond_A": 2.148, "bader_charge_e": 2.68, "anions": ["4 O on 3 cations at 2.12 Å, -1.33 e", "4 O on 4 cations at 2.19 Å, -1.35 e"]}, "layers_of_cations_from_the_top": {"coordination": [5.9, 6.7, 6.8, 6.7, 5.9], "bond_A": [2.129, 2.154, 2.157, 2.155, 2.129], "bader_charge_e": [2.65, 2.68, 2.68, 2.68, 2.65]}, "spacings_between_them_A": [2.944, 2.893, 2.893, 2.943], "their_changes_from_the_crystal's_percent": [-0.8, -2.4, -2.5, -0.8], "each_face's_anions_and_any_foreign_ones_inside": {"top": ["4 O on 3 cations at 2.17 Å, -1.34 e", "2 O on 4 cations at 2.19 Å, -1.34 e", "2 OH on 2 cations at 2.23 Å, -0.72 e"], "bottom": ["4 O on 3 cations at 2.17 Å, -1.34 e", "2 O on 4 cations at 2.19 Å, -1.34 e", "2 OH on 2 cations at 2.23 Å, -0.72 e"]}, "cell_A": [[7.175, 0.0, 0.0], [3.572, 6.378, 0.0], [0.0, 0.0, 29.8]], "fractional_positions": {"H": "0.2407 0.1690 0.7656; 0.6787 0.0796 0.7562; 0.4619 0.6581 0.2438; 0.8991 0.5691 0.2344", "O": "0.2743 0.2396 0.7423; 0.7449 0.9619 0.7359; 0.3263 0.8455 0.7238; 0.8189 0.3057 0.7208; 0.1513 0.6271 0.7082; 0.6916 0.6698 0.6823; 0.5042 0.2573 0.6695; 0.1526 0.1487 0.6663; 0.9263 0.9251 0.6430; 0.3983 0.6526 0.6334; 0.0144 0.5175 0.6282; 0.4937 0.9724 0.6210; 0.8011 0.3259 0.6138; 0.3472 0.3595 0.5799; 0.1383 0.9543 0.5687; 0.8108 0.8347 0.5683; 0.5547 0.6222 0.5454; 0.9936 0.3969 0.5434; 0.6786 0.2070 0.5313; 0.3960 0.0527 0.5270; 0.1465 0.6708 0.5204; 0.9946 0.0661 0.4796; 0.7468 0.6832 0.4728; 0.4621 0.5303 0.4687; 0.1498 0.3387 0.4561; 0.5873 0.1147 0.4545; 0.3301 0.9025 0.4317; 0.0033 0.7826 0.4312; 0.7937 0.3775 0.4201; 0.3400 0.4116 0.3860; 0.6468 0.7652 0.3790; 0.1259 0.2201 0.3717; 0.7426 0.0848 0.3666; 0.2146 0.8125 0.3569; 0.9878 0.5891 0.3337; 0.6366 0.4803 0.3306; 0.4489 0.0680 0.3178; 0.9892 0.1106 0.2917; 0.3216 0.4321 0.2792; 0.8140 0.8923 0.2762; 0.3956 0.7759 0.2641; 0.8659 0.4983 0.2577", "Zr": "0.0100 0.9773 0.7018; 0.0088 0.4468 0.6954; 0.4859 0.5263 0.6944; 0.4797 0.9953 0.6918; 0.6886 0.6459 0.6017; 0.6661 0.1445 0.6002; 0.1631 0.1961 0.5938; 0.1432 0.6860 0.5925; 0.3453 0.3425 0.5047; 0.3198 0.8402 0.5023; 0.8211 0.8968 0.4976; 0.7956 0.3942 0.4953; 0.9976 0.0511 0.4074; 0.9776 0.5412 0.4061; 0.4748 0.5930 0.3998; 0.4516 0.0922 0.3983; 0.6607 0.7426 0.3082; 0.6546 0.2115 0.3056; 0.1316 0.2910 0.3046; 0.1304 0.7605 0.2982"}}, "notes_on_the_results": {"doubts": ["This film has left the phase that it was cut from, so its values are those of what it became, and its energy for each area isn't that phase's surface energy. "]}, "run_times": ["a crystal's r²SCAN+rVV10 relaxation in VASP, with steps from PET-MAD, 10 runs (12 to 24 atoms): 274 to 1,537 s each on 16 vCPUs (AMD EPYC, Intel Xeon).", "a search of the faces with the learned potential PET-MAD, 5 runs (60 to 66 atoms): 288 to 628 s each on 16 vCPUs (AMD EPYC, Intel Xeon).", "a film's r²SCAN+rVV10 relaxation in VASP, with steps from PET-MAD, 13 runs (60 to 66 atoms): 636 to 2,208 s each on 16 vCPUs (AMD EPYC, Intel Xeon).", "relaxations with the learned potential PET-MAD, 4 runs (60 to 66 atoms): 48 to 103 s each on 8 vCPUs (AMD EPYC, Intel Xeon).", "a film's single points in VASP, in r²SCAN+rVV10, r²SCAN, PBEsol and the LDA, with Bader's charges by critic2, 2 runs (60 to 66 atoms): 1,611 to 2,123 s each on 16 vCPUs (AMD EPYC).", "a film's one-shot HSE06 single point in VASP, after one in r²SCAN+rVV10, 2 runs (60 to 66 atoms): 1,203 to 1,468 s each on 16 vCPUs (AMD EPYC).", "a crystal's single points in VASP, in r²SCAN+rVV10, r²SCAN, PBEsol and the LDA, with Bader's charges by critic2 (12 atoms): 209 s on 8 vCPUs (Intel Xeon).", "a crystal's one-shot HSE06 single point in VASP, after one in r²SCAN+rVV10, 3 runs (12 atoms): 171 to 297 s each on 8 vCPUs (AMD EPYC).", "a crystal's single points in VASP, in r²SCAN+rVV10, r²SCAN, PBEsol and the LDA, with Bader's charges by critic2, 2 runs (12 atoms): 179 to 240 s each on 16 vCPUs (AMD EPYC).", "a crystal's r²SCAN+rVV10 relaxation in VASP, with steps from PET-MAD, 2 runs (12 atoms): 330 to 446 s each on 8 vCPUs (Intel Xeon).", "a molecule's r²SCAN+rVV10 relaxation in VASP, and its single points in the other functionals (3 atoms): 457 s on 16 vCPUs (AMD EPYC)."]}